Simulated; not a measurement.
{"formula": "ZrFe4Rh", "space_group": "F-43m", "property": "relaxed structure and formation energy", "method": {"name": "r²SCAN", "program": "dft", "known_error": "On magnetic metals in our tests, it missed measured formation enthalpies by 0.08 eV per atom and volumes by 2% on average. Its competing phases and elements may have used any of our builds. Put on one zero, their energies agreed within 0.13 meV per atom in nine of ten, but about one magnetic run in fifty ended in another state."}, "notes": ["A learned potential took the relaxation's first steps, and DFT finished it. No distortion of lower symmetry was looked for, except any that an order of spins or orbitals brings, so the crystal may be unstable against one.", "The hull is built from a list of measured and predicted phases of these elements, in the same method. Most of those were relaxed by a learned potential and then loosely by DFT, which in a few left the potential's cell as it was.", "In our tests the cohesive energies of 22 transition metals missed by 0.4 eV per atom on average, and a compound carries its elements' errors in proportion.", "The states at the Fermi level are averaged over about 0.1 eV.", "The formation energy is relative to ω-Zr (lower in r²SCAN than its usual form), ferromagnetic bcc Fe and fcc Rh.", "Our list of phases has no other structure of this formula, so none was compared.", "r²SCAN puts the magnetic metals Cr, Fe and Co too low in energy beside many of their compounds, so one that has been made can seem unstable, most of all where that element is among its competing phases. In our tests, the formation energies of CoSb, Co₂P, Zr₂Co, HfCo₂, FeGe, FeSi and Cr₃Si lay about 0.1 to 0.2 eV per atom above measured ones, but those of Pt's alloys with Cr or Fe (CrPt₃, FePt, FePt₃ and Fe₃Pt) lay about as far below.", "The calculation leaves out spin–orbit coupling, which is strong on Rh, and can change or remove the moments, and with them the order and any gap.", "r²SCAN can give a metal moments that are too large, or that the real one lacks, and can choose the wrong order."], "values": {"formation_energy_eV_per_atom": -0.195, "energy_above_hull_meV_per_atom": 95, "cohesive_energy_eV_per_atom": 5.16, "band_gap_eV": 0.0, "states_at_fermi_level_per_eV_per_atom": 0.74, "unenhanced_sommerfeld_coefficient_mJ_per_K2_per_mol_of_atoms": 1.75, "density_g_per_cm3": 8.41, "volume_Å3_per_atom": 13.73, "magnetic_order": "ferromagnetic", "kind_of_order_is_decided_in_this_method": true, "net_moment_μB_per_formula_unit": 10.56, "dimensions_of_bonding": 3, "is_polar": false, "nearest_neighbours_Å": {"Fe–Fe": 2.43, "Fe–Rh": 2.86, "Zr–Fe": 2.86}, "neighbours": {"Zr": "12 Fe at 2.86 Å and 4 Rh at 2.99 Å", "Fe": "6 Fe (3 at 2.43 and 3 at 2.45 Å), 3 Rh at 2.86 Å and 3 Zr at 2.86 Å [icosahedron]", "Rh": "12 Fe at 2.86 Å and 4 Zr at 2.99 Å"}, "lowest_mixture_of_other_formulas": [{"formula": "Fe", "share_of_atoms": 0.667}, {"formula": "ZrRh", "space_group": "Pnma", "share_of_atoms": 0.333, "formation_energy_eV_per_atom": -0.871, "structure_is_from": "the Materials Project"}], "energy_above_that_mixture_meV_per_atom": 95}, "structure": {"cell": {"a": 6.908}, "sites": [["Zr", "4a", 0, 0, 0], ["Fe", "16e", 0.6245, 0.6245, 0.6245], ["Rh", "4c", 0.25, 0.25, 0.25]], "relaxed_in": "r²SCAN", "before_relaxation": {"source": "a calculated one from the Alexandria database", "space_group": "F-43m", "cell": {"a": 6.882}, "sites": [["Zr", "4a", 0, 0, 0], ["Fe", "16e", 0.6247, 0.6247, 0.6247], ["Rh", "4c", 0.25, 0.25, 0.25]]}}, "run_times": {"relaxation_and_ground_state": ["The learned potential PET-OMat, first guess at the structure, which DFT may not use (6 atoms): 8 s on 4 vCPUs (AMD EPYC).", "r²SCAN single point (6 atoms, 5×5×5 k-mesh, spin-polarised): 9 s on 4 vCPUs (Intel Xeon).", "r²SCAN relaxation (6 atoms, 8×8×8 k-mesh, spin-polarised, 5 steps): 17 s on 4 vCPUs (Intel Xeon).", "r²SCAN relaxation, 2 runs (12 atoms, 256 k-points, spin-polarised, 7 steps): 15 to 36 s each on 16 vCPUs (AMD EPYC).", "r²SCAN single point, 10 runs: from 5 s (6 atoms, 8×8×8 k-mesh, light settings) to 34 s (12 atoms, 256 k-points, spin-polarised, light settings) on 4 vCPUs, summing to 3.0 min.", "r²SCAN single point (12 atoms, 500 k-points, spin-polarised): 10 s on 16 vCPUs (AMD EPYC).", "r²SCAN single point with band energies (6 atoms, 10×10×10 k-mesh, bands at 108 k-points, spin-polarised): 25 s on 4 vCPUs (AMD EPYC).", "Together these used 32 vCPU-minutes."]}}